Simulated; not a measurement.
{"formula": "KScW2O8", "space_group": "C2/c", "property": "refractive index and optical absorption", "method": {"name": "r²SCAN by independent particles, moved to HSE06's gap, without excitons, local fields, phonons or spin–orbit coupling", "program": "dft", "known_error": "In our tests on 54 crystals with direct gaps over 1.2 eV, it missed the refractive index measured below the gap by 3% on average, while Abbe numbers were about a quarter too high, and absorption near the edge was often only half the measured."}, "notes": ["If p, d or f levels of W form a band edge, spin–orbit coupling mixes them, which can brighten a weak or forbidden transition, though not one that parity forbids, and can shrink the spread between polarisations.", "The onsets share the error of HSE06's gap. In our tests on 35 oxides of early transition metals to which it gave over 4 eV, HSE06's gap was always wider than the measured one, mostly an edge of absorption, by 1.0 eV on average.", "Coordinates of k are in the reciprocal axes of the conventional cell.", "The remaining notes are on the crystal's structure and ground state.", "In a wide-gap oxide of Ti, V, Nb, Ta, Mo or W, the gap in r²SCAN is typically 0 to 15% below the measured edge of absorption, by our tests."], "caution": "The crystal's structure or ground state is in some doubt; see the notes after the results.", "values": {"refractive_index_at_long_wavelengths": 2.14, "electronic_permittivity": 4.57, "refractive_index_at_589_nm": 2.2, "refractive_index_at_589_nm_by_polarisation": {"at 64° from a": 2.15, "along b": 2.22, "at 23° from c": 2.23}, "birefringence_at_long_wavelengths": 0.071, "birefringence_at_589_nm": 0.08, "abbe_number": 26, "onset_of_direct_absorption_at_1_per_μm_eV": 4.9, "onset_above_band_gap_eV": 0.21, "onset_of_direct_absorption_at_10_per_μm_eV": 5.07, "direct_absorption_at_589_nm_per_μm": 0, "efficiency_of_an_ideal_solar_cell_0.5_μm_thick_by_direct_absorption_percent": 0.0}, "structure": {"cell": {"a": 10.669, "b": 9.993, "c": 7.37, "beta": 130.92}, "sites": [["K", "4e", 0, 0.2004, 0.25], ["Sc", "4e", 0, 0.7756, 0.25], ["W", "8f", 0.1992, 0.5001, 0.73], ["O", "8f", 0.0151, 0.3864, 0.9548], ["O", "8f", 0.131, 0.0959, 0.6985], ["O", "8f", 0.2019, 0.1536, 0.1083], ["O", "8f", 0.1914, 0.4237, 0.4437]], "relaxed_in": "r²SCAN", "starting_structure": "a calculated one from the Materials Project"}, "ground_state": {"method": "r²SCAN", "program": "dft", "energy_above_hull_meV_per_atom": 0, "magnetic_order": "none"}, "notes_on_the_results": {"notes": ["Every transition is moved up by 1.03 eV, which makes the least direct gap 4.78 eV, as in HSE06. The band gap in HSE06 is 4.70 eV, and without phonons nothing is absorbed between the two.", "The transition across r²SCAN's least direct gap, at the zone-boundary point k = (0, 1, 0), is forbidden or nearly so: its Kane energy 2|p|²/m is under 0.01 eV. The first transition at that point whose mean Kane energy is 1 eV or more lies 0.98 eV higher.", "Some polarisation reaches 1 per μm at 4.86 eV, and at 5.01 eV all of them do, a spread of 0.15 eV. The first polarisation lies along b and the last at 12° from c, 90° apart.", "Up to 12 eV, the mean ε₂, smoothed by 0.1 eV, has peaks of 7.9 at 5.9 eV and 3.8 at 10.0 eV.", "The remaining notes are on the crystal's structure and ground state.", "Learned potentials relaxed some other structures of this formula and put them higher, and DFT didn't calculate them, so one may still be lower."]}, "run_times": {"this_property": ["HSE06 single point with band energies (24 atoms, 3×3×3 k-mesh, bands at 5 k-points): 44 s on 16 vCPUs (Intel Xeon).", "r²SCAN single point with independent-particle optics (24 atoms, 60 k-points, 193 bands, k·p interpolation between the k-points): 2.0 min on 4 vCPUs (Intel Xeon).", "r²SCAN single point with independent-particle optics (24 atoms, 60 k-points, 1 k-point for the optics, 70 empty bands): 33 s on 4 vCPUs (Intel Xeon).", "Together these used 22 vCPU-minutes."]}}